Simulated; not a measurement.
{"formula": "PdSO4", "space_group": "C2/c", "property": "large polarons", "method": {"name": "r²SCAN, by Fröhlich's model and Feynman's solution of it, from the band masses, the Born charges and the vibrations at Γ", "program": "dft", "known_error": "In our tests on six simple semiconductors and halides, the electrons' coupling lay within 20% of the value that follows from measurements in five (listed by Devreese, arXiv:cond-mat/0004497) and was half of it in CuCl (whose measured phonon we took from memory), and holes, edges of d or f bands and compounds of Pb, Bi or Po weren't tested."}, "notes": ["Masses are in electron masses, at the polar phonons' energy from each band edge, and α is the Fröhlich coupling. The model leaves out short-range forces, which can trap a carrier whatever its α.", "Here k is in the reciprocal vectors of the cell that is given.", "The remaining notes are on the crystal's structure and ground state.", "In our tests on compounds of Rh, Ir, Pd, Pt or Au with oxygen or a halogen, the gap in r²SCAN was typically 30 to 50% narrower than HSE06's, which may itself be too wide."], "caution": "Some of these results are doubtful; see the notes after them.", "values": {"electron_frohlich_coupling": 2.18, "electron_polaron_binding_meV": 186, "electron_polaron_mass_m_e": 6.0, "hole_frohlich_coupling": null, "hole_polaron_binding_meV": null, "hole_polaron_mass_m_e": null, "mean_longitudinal_polar_phonon_meV": 83}, "structure": {"cell": {"a": 7.476, "b": 6.01, "c": 7.693, "beta": 99.64}, "sites": [["Pd", "4c", 0.25, 0.25, 0], ["S", "4e", 0, 0.078, 0.25], ["O", "8f", 0.0135, 0.2176, 0.0933], ["O", "8f", 0.1681, 0.0578, 0.7856]], "relaxed_in": "r²SCAN", "starting_structure": "a calculated one from the Materials Project"}, "ground_state": {"method": "r²SCAN", "program": "dft", "energy_above_hull_meV_per_atom": 9, "magnetic_order": "none"}, "notes_on_the_results": {"notes": ["ε∞ is 3.86 and ε₀ is 5.58, and 1/ε∞ − 1/ε₀, as a mean over directions, is 0.0802. The longitudinal polar modes that screen most lie between 33 and 142 meV. One mean stands for them only roughly.", "Electrons, at the zone-boundary point k = (1, 0, 0): the conductivity mass is 3.9, and α uses ⟨√m⟩² = 4.0. Summed over the polar modes, α is 2.18, and with a mean phonon of 83 meV the length √(ħ/2mω) is 3.4 Å. The polaron is bound by 186 meV, and its mass is 6.0. So heavy a carrier, with so short a length, may really be a small polaron, which this model doesn't describe.", "Holes, at the zone-boundary point k = (1, 0, 0): the conductivity mass is 3.9, and α uses ⟨√m⟩² = 4.6. Summed over the polar modes, α is 2.37, and with a mean phonon of 82 meV the length √(ħ/2mω) is 3.2 Å. The polaron is bound by 202 meV, and its mass is 6.8. With the band's anisotropy, the coupling is taken to add to the polaron's mass as α = 2.75 would in a round band. By direction and band, the masses run from about 2.0 to 10 or more, so one mass stands for them only roughly. So heavy a carrier, with so short a length, may really be a small polaron, which this model doesn't describe. None of these numbers for the holes counts as a value, since in r²SCAN another valley, or a flat stretch of the band, lies within 0.05 eV of their edge, and the model leaves that out.", "With so narrow a calculated gap, ε∞ and a light band's mass can be far off, and the polarons' values with them.", "The remaining notes are on the crystal's structure and ground state.", "The crystal lies 9 meV per atom above another structure of this formula, one from OQMD in space group P4_2/m."]}, "run_times": {"this_property": ["r²SCAN DFPT Γ-point phonons, permittivity and Born charges with their ground state (12 atoms, 147 k-points, 256-point k-mesh for the field's response in a reduced basis): 4.5 min on 16 vCPUs (AMD EPYC).", "r²SCAN single point with band energies (12 atoms, 63 k-points, bands at 105 k-points): 6 s on 16 vCPUs (AMD EPYC).", "r²SCAN single point with band energies, 3 runs (12 atoms, 63 k-points, bands at 5 k-points): 11 to 16 s each on 4 vCPUs (Intel Xeon), summing to 42 s.", "Together these used 77 vCPU-minutes."]}}